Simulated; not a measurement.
{"subject": "Segregation of In to the coincidence interface of Mo(110) with Ti-terminated TiN(111)", "series": ["Guests at the coincidence interface of Mo(110) with Ti-terminated TiN(111), in which the guest changes", "In at the interfaces of Mo (bcc), in which the other material or the faces that meet changes"], "method": "Plane-wave PAW r²SCAN, at a cutoff of 510 eV, with no spin–orbit coupling, zero-point energy or entropy. The periodic cell has 175 sites and one guest for every 0.98 nm² of the interface, 7.7 Å from its images. Its size is fixed, and its second interface, whose atoms are held, is 13.5 Å away across the Mo. The learned potential PET-MAD proposed forms at the interface from 43 starts. r²SCAN relaxed 8 of those forms, mostly the likeliest to be lowest. The perfect crystal, in a cell of 128 sites, was searched likewise. The starts had the guest both on sites and in holes, and an atom that it replaces goes to the perfect crystal. A guest beside a vacancy wasn't tried, and a large one may lie lower there. Nor was it tried on the sites of the TiN or inside that, where it may lie lower. Relaxations ran to 0.015 eV/Å, looser than the program's default, on 4 k-points with a Gaussian smearing of 0.25 eV. Each energy is a single point on 24 k-points, at a smearing of 0.15 eV, with a search for lower electronic states, extrapolated to no smearing. In those the program solves a few k-points and interpolates to the rest, which isn't its default, and the search's trials take a coarser mesh. The other cells' meshes are about as dense. The other methods are such single points on r²SCAN's lowest structures, scaled to their own volume of Mo: PBEsol (480 eV, lengths × 0.9932) and RPBE (480 eV, lengths × 1.008). Neighbours are an element's atoms up to 1.25 times as far as its nearest. A segregation energy is a form's energy less that of the guest's lowest form in the perfect crystal, so a negative one means that the interface binds it. Whether the guest would dissolve or precipitate isn't tested.", "known_errors": "In our tests on 6 cases at interfaces, twice the area moved the lowest segregation energy by 0.04 eV on average (8% of the mean size, and at most 0.11 eV), and the change in the work of separation by 0.07 eV on average (8% of the mean size, and at most 0.18 eV). Harder searches on other potentials found a form over 0.05 eV lower, in the bulk or at the interface, in none of 20 random cases, and on the faces in 4 of 20. None of those tests had a compound wire or SiO2. ", "lab_check": "Too few measurements could be compared to pass or fail our segregation energies at interfaces. Against the only one, a loosely measured enthalpy at Al's interface with Al₂O₃, r²SCAN bound the guest too weakly, by 57% of the measured size.", "clean_interface": {"method": "r²SCAN", "surface_cells_of_wire_and_partner": [14, 13], "angle_between_their_shortest_lattice_vectors_deg": 0.8, "wire_strain_percent": 0, "partner_principal_strains_percent": [0.2, -2.7], "wire_thickness_A": 13.5, "partner_thickness_A": 9.7, "wire_atoms_in_a_full_layer": 14, "wire_atoms_added_at_the_interface": 0, "wires_outer_layers": [{"atoms": 14, "spacing_from_the_partners_first_layer_A": 2.35}], "pairs_across_the_interface": {"Mo-N": {"shortest_A": 3.59}, "Mo-Ti": {"shortest_A": 2.71, "within_3.77_A": {"pairs_per_nm2": 51.9, "mean_A": 3.07}}}, "work_of_separation_J_m2": 5.09, "work_of_parting_one_layer_within_the_wire_J_m2": 6.05, "found_by": "learned potentials' searches over translations and the number of the wire's atoms, with the lowest forms relaxed in r²SCAN. The orientation and termination were chosen, and the interface was kept sharp."}, "in_the_perfect_crystal": [{"form": "in place of Mo", "r²SCAN": {"site_without_the_guest": {"neighbours": "14 Mo at a mean 2.91 Å", "Voronoi_volume_A3": 15.6}, "guest_to_neighbours_A": {"Mo": [2.8, 2.8, 2.81, 2.81, 2.81, 2.81, 2.81, 2.81, 3.13, 3.13, 3.13, 3.13, 3.13, 3.13]}, "guest_Voronoi_volume_A3": 16.5, "largest_move_of_the_host_A": 0.08, "guest_Bader_charge_e": -0.07, "guest_Hirshfeld_moment_muB": 0.0}, "PBEsol": {"guest_Hirshfeld_moment_muB": 0.0}, "RPBE": {"guest_Hirshfeld_moment_muB": 0.0}}], "at_the_interface": [{"form": "in place of Mo, 1.2 Å from the plane", "such_places_per_nm2": 1.02, "r²SCAN": {"site_without_the_guest": {"neighbours": "10 Mo at a mean 2.89 Å and 3 Ti at a mean 2.92 Å", "Voronoi_volume_A3": 16.2}, "guest_to_neighbours_A": {"Ti": [2.75, 2.95, 2.98], "Mo": [2.8, 2.82, 2.83, 2.83, 2.85, 2.88, 3.07, 3.14, 3.17, 3.2], "N": [3.75, 3.83, 3.99, 4.68]}, "guest_Voronoi_volume_A3": 17.1, "largest_move_of_the_host_A": 0.12, "guest_Bader_charge_e": -0.48, "guest_Hirshfeld_moment_muB": 0.0, "segregation_energy_eV": -0.61}, "PBEsol": {"guest_Hirshfeld_moment_muB": 0.0}, "RPBE": {"guest_Hirshfeld_moment_muB": 0.0}}, {"form": "in place of Mo, 1.2 Å from the plane", "such_places_per_nm2": 1.02, "r²SCAN": {"site_without_the_guest": {"neighbours": "10 Mo at a mean 2.90 Å and 3 Ti at a mean 2.94 Å", "Voronoi_volume_A3": 16.3}, "guest_to_neighbours_A": {"Ti": [2.77, 2.89, 3.06], "Mo": [2.81, 2.82, 2.83, 2.83, 2.85, 2.89, 3.09, 3.16, 3.16, 3.21], "N": [3.68, 3.91, 3.99]}, "guest_Voronoi_volume_A3": 17.3, "largest_move_of_the_host_A": 0.16, "guest_Bader_charge_e": -0.47, "guest_Hirshfeld_moment_muB": 0.0, "segregation_energy_eV": -0.6}}, {"form": "in place of Mo, 1.2 Å from the plane", "such_places_per_nm2": 1.02, "r²SCAN": {"site_without_the_guest": {"neighbours": "10 Mo at a mean 2.89 Å, 3 Ti at a mean 2.97 Å and 3 N at a mean 4.15 Å", "Voronoi_volume_A3": 16.2}, "guest_to_neighbours_A": {"Ti": [2.74, 3.0, 3.06], "Mo": [2.79, 2.79, 2.8, 2.81, 2.85, 2.88, 3.12, 3.15, 3.16, 3.21], "N": [3.48, 4.31]}, "guest_Voronoi_volume_A3": 17.2, "largest_move_of_the_host_A": 0.15, "guest_Bader_charge_e": -0.43, "guest_Hirshfeld_moment_muB": 0.0, "segregation_energy_eV": -0.6}}, {"form": "in place of Mo, 1.2 Å from the plane", "such_places_per_nm2": 1.02, "r²SCAN": {"site_without_the_guest": {"neighbours": "10 Mo at a mean 2.89 Å, 3 Ti at a mean 2.96 Å and 3 N at a mean 4.14 Å", "Voronoi_volume_A3": 16.1}, "guest_to_neighbours_A": {"Ti": [2.74, 2.98, 3.07], "Mo": [2.78, 2.8, 2.8, 2.81, 2.85, 2.88, 3.09, 3.16, 3.16, 3.2], "N": [3.49]}, "guest_Voronoi_volume_A3": 17.1, "largest_move_of_the_host_A": 0.12, "guest_Bader_charge_e": -0.43, "guest_Hirshfeld_moment_muB": 0.0, "segregation_energy_eV": -0.59}}, {"form": "in place of Mo, 1.2 Å from the plane", "such_places_per_nm2": 1.02, "r²SCAN": {"site_without_the_guest": {"neighbours": "10 Mo at a mean 2.90 Å, 3 Ti at a mean 2.98 Å and 3 N at a mean 4.08 Å", "Voronoi_volume_A3": 16.4}, "guest_to_neighbours_A": {"Ti": [2.75, 2.93, 3.16], "Mo": [2.8, 2.8, 2.8, 2.83, 2.85, 2.87, 3.14, 3.16, 3.17, 3.21], "N": [3.49, 4.24]}, "guest_Voronoi_volume_A3": 17.3, "largest_move_of_the_host_A": 0.19, "guest_Bader_charge_e": -0.43, "guest_Hirshfeld_moment_muB": 0.0, "segregation_energy_eV": -0.56}}, {"form": "in place of Mo, 1.2 Å from the plane (the roomiest site)", "such_places_per_nm2": 1.02, "r²SCAN": {"site_without_the_guest": {"neighbours": "10 Mo at a mean 2.91 Å, 3 Ti at a mean 2.97 Å and 3 N at a mean 3.97 Å", "Voronoi_volume_A3": 16.5}, "guest_to_neighbours_A": {"Ti": [2.79, 2.83, 3.19], "Mo": [2.82, 2.83, 2.83, 2.84, 2.84, 2.89, 3.12, 3.15, 3.18, 3.22], "N": [3.61, 4.02, 4.02]}, "guest_Voronoi_volume_A3": 17.4, "largest_move_of_the_host_A": 0.18, "guest_Bader_charge_e": -0.46, "guest_Hirshfeld_moment_muB": 0.0, "segregation_energy_eV": -0.55}}, {"form": "in place of Mo, 3.4 Å from the plane (the tightest site)", "such_places_per_nm2": 1.02, "r²SCAN": {"site_without_the_guest": {"neighbours": "14 Mo at a mean 2.90 Å", "Voronoi_volume_A3": 15.5}, "guest_to_neighbours_A": {"Mo": [2.78, 2.8, 2.8, 2.8, 2.81, 2.82, 2.82, 2.82, 3.08, 3.11, 3.11, 3.12, 3.15, 3.15]}, "guest_Voronoi_volume_A3": 16.5, "largest_move_of_the_host_A": 0.15, "guest_Bader_charge_e": -0.08, "guest_Hirshfeld_moment_muB": 0.0, "segregation_energy_eV": 0.2}}], "lowest_form": {"segregation_energy_eV": {"r²SCAN": -0.61, "PBEsol": -0.61, "RPBE": -0.58}, "agreement": "The methods agree on the sign. In r²SCAN, PBEsol and RPBE the interface binds the guest. They span 0.03 eV, or 5% of the largest."}, "cohesion": {"method": "The cell is parted between its two materials by 13 Å of vacuum, with a dipole correction, and relaxed. The change in the work of separation is the guest's energy on the faces less that in its lowest form at the interface (Rice and Wang's measure), so a positive one strengthens it and a negative one embrittles it. This is ideal brittle parting, with no plasticity, and it matters only as far as the guest gathers there. r²SCAN relaxed 5 of the potential's forms on the faces. The two materials stay joined at the cell's second interface.", "lab_check": "This sort missed its lab check, of the sign of a guest's effect on adhesion. With the guest in the lowest form that counted on either face, r²SCAN (in some cases r²SCAN+rVV10) had the right sign in 12 of 13 cases where it lowers a measured adhesion, and in 6 of 11 where it raises one (3 of 11 before we found values on oxides' faces unsound, and stopped counting them). With the guest kept on the wire's face those were 9 of 13 and 9 of 11. Most of the measurements are loose, and a bare face can be far more reactive than a real one.", "doubts": ["Some of these results are doubtful; see the notes after them."], "with_the_guest_on_the_face_of_the_wire": {"form": "in place of Mo, 0.6 Å beyond the outermost plane of the face of Mo", "r²SCAN": {"site_without_the_guest": {"neighbours": "10 Mo at a mean 2.87 Å"}, "guest_off_that_site_A": 0.6, "guest_to_neighbours_A": {"Mo": [2.89, 2.89, 2.9, 2.9, 3.13, 3.14, 3.15, 3.15, 3.49, 3.49]}, "largest_move_of_the_host_A": 0.11, "guest_Bader_charge_e": -0.14, "guest_Hirshfeld_moment_muB": 0.0, "change_in_work_function_eV": 0.0, "segregation_energy_eV": -2.19}, "PBEsol": {"guest_Hirshfeld_moment_muB": 0.0}, "RPBE": {"guest_Hirshfeld_moment_muB": 0.0}, "change_in_work_of_separation_eV_per_guest": {"r²SCAN": -1.57, "PBEsol": -1.55, "RPBE": -1.58}, "at_this_coverage": {"r²SCAN": {"J_m2": -0.26, "percent_of_the_clean_work": -5.0}}, "agreement": "The methods agree on the sign. In r²SCAN, PBEsol and RPBE it lowers the work of separation of the interface. They span 0.03 eV, or 2% of the largest."}, "with_the_guest_on_the_face_of_the_other_material": {"form": "added, 2.3 Å beyond the outermost plane of the face of TiN", "r²SCAN": {"guest_to_neighbours_A": {"Ti": [2.86, 2.86, 2.88], "N": [3.81, 3.86, 3.87]}, "largest_move_of_the_host_A": 0.03, "guest_Bader_charge_e": -0.49, "guest_Hirshfeld_moment_muB": 0.12, "change_in_work_function_eV": -0.12, "segregation_energy_eV": -1.49}, "PBEsol": {"guest_Hirshfeld_moment_muB": 0.07}, "RPBE": {"guest_Hirshfeld_moment_muB": 0.05}, "change_in_work_of_separation_eV_per_guest": {"r²SCAN": -0.88, "PBEsol": -0.87, "RPBE": -1.14}, "at_this_coverage": {"r²SCAN": {"J_m2": -0.14, "percent_of_the_clean_work": -2.8}}, "agreement": "The methods agree on the sign. In r²SCAN, PBEsol and RPBE it lowers the work of this parting, which isn't the easiest. They span 0.27 eV, or 24% of the largest."}, "notes_on_the_results": {"doubts": ["In r²SCAN, PBEsol and RPBE, on the faces, the cell without the guest is magnetic, and the guest can change its moments."]}}, "structure": {"about": "The lowest form at the interface, relaxed in r²SCAN, in Å, from the guest outwards. The interface is normal to z.", "cell": [[7.276, 2.573, 0.0], [-1.819, 12.863, 0.0], [1.408, 1.398, 23.122]], "atoms": "In 0.00 0.00 0.00; Ti -0.11 1.46 2.33; Mo 1.04 -2.60 -0.09; Mo -0.87 -1.28 -2.35; Mo 2.83 -0.01 -0.10; Mo -2.83 0.02 -0.10; Mo -0.94 2.69 -0.07; Mo 0.98 1.36 -2.34; Ti 1.49 -1.17 2.26; Ti -1.49 -1.16 2.30; Mo -1.75 -2.52 -0.07; Mo 1.80 2.57 -0.08; Mo -1.74 1.33 -2.29; Mo 1.87 -1.24 -2.28; N 1.38 0.57 3.44; N -1.57 0.57 3.45; Ti 2.87 1.42 2.28; N -0.02 -2.01 3.45; Ti -3.07 1.40 2.29; Ti 0.02 -3.74 2.25; Mo -3.58 -1.23 -2.31; Mo 0.09 -3.83 -2.30; Mo -3.61 2.63 -0.10; Mo 3.77 -2.52 -0.07; Mo 0.07 0.05 -4.54; Mo 0.08 3.92 -2.34; Ti -0.09 -0.29 4.66; N -0.23 3.14 3.47; Ti 1.23 3.97 2.29; Ti -1.77 3.97 2.28; N 2.90 -2.02 3.45; N -2.96 -2.01 3.45; Mo -0.78 -5.07 -0.07; Mo -2.64 -3.83 -2.29; Ti -2.88 -3.74 2.26; Ti 2.91 -3.75 2.26; Mo -2.66 0.06 -4.54; Mo -2.64 3.92 -2.34; Mo 2.83 -3.82 -2.30; Mo 0.99 -2.53 -4.53; Mo -0.84 2.62 -4.54; Mo 1.01 5.22 -0.12; Mo 2.81 0.05 -4.53; Mo 2.79 3.92 -2.35; Ti 1.30 2.27 4.67; N 2.74 3.13 3.45; Mo 1.99 -5.07 -0.08; Ti -1.66 2.27 4.67; Ti 2.84 -0.29 4.65; Mo -1.74 -2.53 -4.53; Mo -1.68 5.25 -0.11; Ti -3.03 -0.29 4.66; Mo 1.90 2.62 -4.54; N -3.18 3.12 3.46; Ti 1.43 -2.88 4.65; Ti -1.50 -2.87 4.66; N -1.46 -4.59 3.45; N 1.46 -4.60 3.46; N -0.17 1.40 5.92; N 1.40 -1.17 5.91; N -1.54 -1.17 5.91; Mo -3.56 2.62 -4.54; Mo 3.71 -2.51 -4.51; N 2.78 1.40 5.92; Ti -0.29 4.83 4.66; N 1.15 5.69 3.46; N -3.12 1.40 5.93; Mo 1.00 -6.37 -2.31; Mo -0.83 -5.09 -4.53; Ti -1.47 -6.32 2.25; N -1.79 5.69 3.46; Mo -0.83 -1.23 -6.75; Ti -0.38 6.54 2.26; Mo 0.99 1.34 -6.76; Mo 0.98 5.20 -4.55; Ti 4.35 -2.88 4.66; N 0.00 -3.74 5.91; Mo -1.73 -6.38 -2.30; Mo 1.91 -5.09 -4.53; Mo -1.74 1.34 -6.77; Mo -1.74 5.20 -4.54; Mo 1.90 -1.24 -6.75; Mo 1.91 6.49 -2.32; Ti 0.00 -5.45 4.65; Ti 2.66 4.84 4.67; N 4.38 -4.60 3.46; N 1.21 3.98 5.93; Ti 1.32 0.53 7.17; N -1.73 3.98 5.93; Ti -1.63 0.53 7.17; Ti 2.56 6.53 2.27; N 4.34 -1.17 5.91; Ti -3.23 4.83 4.66; Ti -0.05 -2.03 7.17; N 2.92 -3.74 5.91; Mo -3.56 -1.23 -6.75; Ti 2.93 -5.46 4.65; Mo 0.08 -3.81 -6.75; Mo 0.08 3.91 -6.77; Ti -0.24 3.10 7.18; Ti 2.89 -2.02 7.18; Ti -3.00 -2.03 7.17; Mo -2.56 -7.63 -0.10; Mo -2.65 -3.81 -6.76; Mo -4.47 1.34 -6.78; Mo 2.80 -3.81 -6.77; Mo -2.65 3.91 -6.78; Ti 2.70 3.10 7.18; N -0.12 -0.32 8.38; Ti -3.17 3.10 7.18; Ti -1.44 -4.60 7.18; Ti 1.49 -4.60 7.18; N -1.43 -6.31 5.92; N 1.23 2.24 8.39; N -0.32 6.55 5.92; N 2.84 -0.31 8.38; N -1.72 2.24 8.39; N -3.08 -0.33 8.39; Mo 0.10 0.06 -8.97; N 1.46 -2.88 8.38; N -1.48 -2.88 8.38; N 2.61 6.55 5.93; Ti 1.18 5.68 7.18; Mo -2.64 -7.67 -4.54; Ti -1.75 5.68 7.18; Mo 0.98 -6.38 -6.77; Mo 0.98 -2.52 -8.96; Mo -2.63 0.05 -8.98; Mo 2.81 0.06 -8.96; Mo -0.82 2.63 -9.00; Mo -1.74 -2.52 -8.95; Mo -1.75 -6.38 -6.77; Mo 1.92 2.63 -8.99; Mo 1.90 6.48 -6.78; Ti 4.42 -4.60 7.18; Ti -0.25 1.40 9.56; N -0.30 4.82 8.39; Ti 1.41 -1.15 9.55; Ti -1.57 -1.16 9.55; N 4.39 -2.88 8.37; N 0.04 -5.45 8.37; N 2.62 4.81 8.39; Ti 2.72 1.41 9.55; Mo -3.56 2.63 -9.01; Ti -3.21 1.40 9.57; N -3.22 4.82 8.38; Ti 0.05 -3.73 9.57; Mo -0.84 -5.10 -8.98; Ti 1.12 3.97 9.58; Mo 0.99 5.21 -9.01; Mo 1.89 -5.10 -8.99; Ti -1.80 3.97 9.58; Mo -1.75 5.20 -9.01; Ti 4.38 -1.15 9.56; Ti 2.97 -3.73 9.58; Mo -3.57 -5.09 -8.97; N 1.14 7.40 8.38; Mo -0.78 -1.22 -11.21; Mo 1.05 1.38 -11.20; Mo -1.67 1.39 -11.20; Mo 1.93 -1.23 -11.19; Ti -1.40 -6.31 9.58; Ti -0.33 6.55 9.58; Mo -3.50 -1.20 -11.20; Mo 0.02 -3.84 -11.17; Ti 2.57 6.54 9.58; Mo 0.12 3.94 -11.22; Mo -2.66 -3.83 -11.17; Mo -4.41 1.38 -11.21; Mo -2.66 -7.67 -9.00; Mo 2.72 -3.84 -11.19; Mo -2.64 3.92 -11.23; Mo 0.92 -6.39 -11.22; Mo -1.82 -6.41 -11.21; Mo 1.87 6.48 -11.23"}, "run_times": ["relaxations with the learned potential PET-MAD, which propose the guest's sites, 3 runs (128 to 175 atoms): 96 to 213 s each on 16 vCPUs (AMD EPYC, Intel Xeon).", "r²SCAN relaxation, 14 runs (128 to 175 atoms): 151 to 1,297 s each on 8 vCPUs (AMD EPYC, Intel Xeon).", "r²SCAN single point, with a search for lower electronic states, in the DFT code, 3 runs (128 to 175 atoms): 35 to 68 s each on one H200.", "r²SCAN single point, with a search for lower electronic states, in the DFT code, 8 runs (128 to 175 atoms): 499 to 3,723 s each on 16 vCPUs (AMD EPYC, AMD EPYC 9755, Intel Xeon).", "PBEsol stresses of the perfect crystal, for its lattice, in the DFT code (1 atoms): 5 s on 16 vCPUs (AMD EPYC).", "PBEsol single point, with a search for lower electronic states, in the DFT code, 2 runs (128 atoms): 269 to 896 s each on 16 vCPUs (AMD EPYC, Intel Xeon).", "RPBE stresses of the perfect crystal, for its lattice, in the DFT code (1 atoms): 4 s on 16 vCPUs (AMD EPYC).", "RPBE single point, with a search for lower electronic states, in the DFT code, 2 runs (128 atoms): 164 to 355 s each on 16 vCPUs (AMD EPYC, Intel Xeon).", "PBEsol single point, with a search for lower electronic states, in the DFT code, 5 runs (175 to 176 atoms): 27 to 74 s each on one H100.", "RPBE single point, with a search for lower electronic states, in the DFT code, 4 runs (175 to 176 atoms): 28 to 84 s each on one H100.", "r²SCAN relaxation (175 atoms): 43 s on one H200.", "r²SCAN relaxation, 6 runs (175 to 176 atoms): 34 to 51 s each on one H100.", "r²SCAN relaxation, in which at least one calculation stopped for want of memory: 528 s on 16 vCPUs (AMD EPYC).", "r²SCAN single point, with a search for lower electronic states, in the DFT code, 2 runs (175 to 176 atoms): 60 to 98 s each on one H100.", "RPBE single point, with a search for lower electronic states, in the DFT code (175 atoms): 37 s on one H200."]}